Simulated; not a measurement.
{"formula": "Na3TbTm2Te6", "space_group": "C2/m", "property": "band gap", "method": {"name": "HSE06, without phonons or spin–orbit coupling, but for the values that name the coupling", "program": "our DFT code", "known_error": "In our tests on six semiconductors with 4f electrons in the core, HSE06's gap was narrower than the measured one, mostly an edge of absorption, by 0.35 eV on average and by up to 0.6."}, "notes": ["HSE06's band edges were sought on its k-mesh, at points where the ground state's bands lie at or near their edges, and where its own levels pointed to a narrower gap. So a place that symmetry doesn't fix is usually taken from those bands, and is only rough.", "Real 4f levels can lie within the gap, and absorb light below it.", "Coordinates of k are in the reciprocal axes of the conventional cell.", "The remaining notes are on the crystal's structure and ground state.", "Tb and Tm are calculated as trivalent, with their 4f electrons held in the core, so those moments and levels are left out. Their PAW files are pslibrary's, regenerated with an added f projector that was set by agreement with VASP.", "Tm's empty 4f level may really lie below the conduction band, and narrow the gap.", "The ground state's values with spin–orbit coupling are our DFT code's without it, plus the changes that VASP finds in r²SCAN, since our DFT code can't add it with our PAW files that hold 4f electrons in the core."], "caution": "The crystal's structure or ground state is in some doubt; see the notes after the results.", "structure": {"cell": {"a": 7.555, "b": 13.086, "c": 7.837, "beta": 108.74}, "sites": [["Na", "2a", 0, 0, 0], ["Na", "4g", 0, 0.3349, 0], ["Tb", "2d", 0, 0.5, 0.5], ["Tm", "4h", 0, 0.1669, 0.5], ["Te", "4i", 0.2403, 0, 0.7333], ["Te", "8j", 0.2466, 0.3313, 0.7335]], "relaxed_in": "r²SCAN+rVV10", "starting_structure": "a calculated one from the Alexandria database"}, "values": {"band_gap_eV": 1.81, "gap_type": "indirect", "valence_top_at": "Γ", "conduction_bottom_at": "zone-boundary point k = (0.5, 0.5, −0.5)", "least_direct_gap_eV": 2.5, "least_direct_gap_at": "near k = (0, 0.8, 0.01)", "band_gap_with_spin_orbit_eV": 1.5, "least_direct_gap_with_spin_orbit_eV": 2.36}, "ground_state": {"method": "r²SCAN+rVV10", "program": "our DFT code", "energy_above_hull_meV_per_atom": 1, "band_gap_eV": 1.47, "band_gap_with_spin_orbit_eV": 1.16, "magnetic_order_without_4f_moments": "none"}, "notes_on_the_results": {"notes": ["The gap with spin–orbit coupling is HSE06's, less the 0.31 eV that the coupling takes from the gap in VASP's r²SCAN on this structure. That is only an estimate, and may be too wide, since VASP's band edges weren't searched for. The least direct gap with it is estimated in the same way. The coupling can't be added in our DFT code, since our PAW files with 4f electrons in the core are only scalar-relativistic.", "The remaining notes are on the crystal's structure and ground state.", "The ground state's band edges weren't searched for again with spin–orbit coupling, so its gap with that may be too wide."]}, "run_times": {"this_property": ["Our DFT code, HSE06 single point with band energies (12 atoms, 36 k-points, bands at 5 k-points): 4.9 min on 16 vCPUs (Intel Xeon)."]}}